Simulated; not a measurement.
{"formula": "YAg3Zn2", "space_group": "P6_3/mmc", "property": "orbital make-up of the electronic states", "method": {"name": "r²SCAN, with Löwdin's projections of the states", "program": "our DFT code", "known_error": "In our tests on 61 crystals, our DFT code and VASP agreed within 0.05 eV on a centre and 1 point on a share nine times in ten, but another choice of orbitals often changes a share by 10 to 60% of itself, and typically moves a centre by 0.1 eV, or by 0.3 for an early metal's d and 0.7 for a metal's p."}, "notes": ["Our DFT code projects the states on free atoms' orbitals, made orthogonal by Löwdin's method, and our own script averages over energy, so counts and shares are approximate.", "A shell's centre is the mean energy of the middle 80% of its filled states, over all its element's atoms, and its marks are the means around their 10% and 90% points. Its count includes its share of the bonds, so a formally empty shell has one too.", "In our tests against measurement (in arXiv:1505.05245 and arXiv:2007.11150), r²SCAN put the d states of Zn and Cd 1.6 to 3.2 eV too high.", "Energies are from the Fermi level, and states are counted down to −12 eV, or −17 for Y 4d and Zn 3d. A shell may have gaps between its marks, so its centre is a mean and needn't be a level. Weight in a distant band can pull a mark far out, and the centre too.", "Densities of states are of both spins, and are converged to about 5%, except beside narrow peaks and in dips. Those at the Fermi level are averaged over about 0.1 eV, so beside a steep edge they take in its tail.", "The d shell of Y is wide enough to take in part of the neighbours' states, so its weight in the filled states and at the Fermi level can be too high."], "caution": "Some of these results are doubtful; see the notes after them.", "values": {"filled_shells": {"Y 4d": {"electrons_per_atom": 2.5, "centre_eV": -2.12, "lower_mark_eV": -6.0, "upper_mark_eV": -0.3}, "Ag 4d": {"electrons_per_atom": 9.8, "centre_eV": -5.11, "lower_mark_eV": -6.3, "upper_mark_eV": -4.2}, "Zn 3d": {"electrons_per_atom": 10.0, "centre_eV": -7.53, "lower_mark_eV": -7.7, "upper_mark_eV": -6.9}}, "states_at_the_fermi_level_per_eV_per_atom": 0.43, "mean_states_per_eV_per_atom_in_ranges_from_the_fermi_level": {"−1.5 to 0 eV": 0.38, "−0.3 to 0 eV": 0.39, "0 to 0.3 eV": 0.48, "0 to 1.5 eV": 0.43}, "shares_at_the_fermi_level_percent": {"Y 4d": 41, "Ag 4d": 5, "Zn 3d": 1, "the rest": 53}, "states_at_the_fermi_level_per_eV_per_atom_of_its_element": {"Y 4d": 1.05, "Ag 4d": 0.045, "Zn 3d": 0.008}}, "structure": {"cell": {"a": 4.527, "c": 12.594}, "sites": [["Y", "2b", 0, 0, 0.25], ["Ag", "2a", 0, 0, 0], ["Ag", "4f", "1/3", "2/3", 0.1009], ["Zn", "4f", "1/3", "2/3", 0.6181]], "relaxed_in": "r²SCAN", "starting_structure": "a calculated one from the Alexandria database"}, "ground_state": {"method": "r²SCAN", "program": "our DFT code", "energy_above_hull_meV_per_atom": 61, "magnetic_order": "none"}, "notes_on_the_results": {"notes": ["Within 1.5 eV of the Fermi level the density of states, per eV and atom and averaged over about 0.1 eV, is highest (0.49) at +0.20 eV. Within 1.5 eV of the Fermi level it is lowest (0.35) at −1.25 eV.", "The rest of the states lies in shells that aren't named, such as most elements' outer s, or in no orbital, as between the atoms. At the Fermi level it is so large that the named shells are a poor description. Most metals' empty p shells aren't projected on, so their neighbours' counts and shares take in part of that weight."]}, "run_times": {"this_property": ["Our DFT code, r²SCAN single point with density of states (12 atoms, 243 k-points, 1,734-point k-mesh for the density of states): 41 s on 16 vCPUs (Intel Xeon)."]}}